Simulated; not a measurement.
{"material": "amorphous SiO₂/largely crystalline HfO₂ with an oxide layer of 50% C and 50% Ca", "family": "dipole layers between amorphous silica and largely crystalline hafnia", "design": {"dopant": "C", "codopant": "Ca", "share": 50}, "added_cations_1e14_per_cm2": {"C": 3.63, "Ca": 3.63}, "method": "Learned potentials made this structure. NEP89 quenched the two films, and PET-MAD relaxed them, and then, with every mass set to 25 u, melted the middle of the stack at 5000 K, held it at 3200 K for 4.5 ps, cooled it to 1400 K in 9 ps and then to 100 K, and relaxed it. r²SCAN at 500 eV (PAW, Γ point, dipole correction) then relaxed it for up to 12 steps, towards 0.12 eV/Å. Atoms tagged 0 stayed where the potentials put them, and those tagged 2 moved as one body. The undoped stacks' and crystalline oxides' values were calculated beforehand in the DFT code, with the same PAW files. A threshold shift is the vacuum step of a blank, which is the same stack with a layer of HfO₂, less this stack's. In trials with C alone, no chain of bonds joined the silica to the hafnia in 12 of 16 cells. The shift of such a cell is that of two separate faces with the oxide between them, and not of a bonded gate stack. About half of the carbon was free CO₂.", "check_against_measurements": "This method missed its check: for six elements, differences between mean shifts were 0.32 V off, where 0.25 was allowed and predicting no change gives 0.44. That supports a large change's direction, and not its size. The other quantities are unchecked. No measured shift was compared for C. No measured shift was compared for Ca.", "limits": "There is no silicon channel, gate metal or fixed charge, and the layer was put at the interface by hand. The potentials have no explicit long-range electrostatics. PET-MAD's energies favour large dipoles more than r²SCAN's do, so it probably exaggerates differences between layers. The slab's free faces can set its gap. The melt's height is fixed by an assumed volume for each oxide, which the added thickness mostly repeats.", "note": "This is one small glass. Its step scatters from glass to glass by 0.6 to 1.2 V, depending on the layer, so only the mean of many is a prediction. A state's shares are as the DFT code divides it among the atoms, and another division would give other shares.", "zero_of_the_shifts": "The blank only adds HfO₂ to HfO₂, which should shift nothing, yet its vacuum step lies 0.26 ± 0.05 V from that of the stack with no layer, for an unknown cause. So the zero of these shifts is unsure by about that much, and those from the blank were mostly more negative than the measured ones.", "threshold_shift_of_all_cells_V": {"mean": -0.777, "standard_error": 0.092, "cells": 124, "mean_from_the_stack_with_no_layer": -0.517}, "r2SCAN": {"vacuum_step_hafnia_less_silica_eV": -0.713, "slab_gap_eV": 4.086, "highest_filled_state_shares": {"Si": 0.0, "O": 0.95, "Hf": 0.05, "C": 0.0, "Ca": 0.0}, "lowest_empty_state_shares": {"Si": 0.02, "O": 0.4, "Hf": 0.31, "C": 0.25, "Ca": 0.02}, "threshold_shift_V": -0.913, "largest_force_left_eV_per_angstrom": 0.196, "dopants": {"C": {"effective_coordination_number": 2.8, "oxygen_bond_angstrom": 1.273, "share_of_its_oxygens_on_Si": 0.09, "share_of_its_oxygens_on_Hf": 0.55}, "Ca": {"effective_coordination_number": 4.62, "oxygen_bond_angstrom": 2.329, "share_of_its_oxygens_on_Si": 0.25, "share_of_its_oxygens_on_Hf": 0.75}}, "Si_O_Si_bridges": 42, "oxygens_on_one_Si": 12, "O_O_bonds": 0}, "structure_from_the_learned_potentials": {"cell_angstrom": [10.5, 10.5, 30.0], "elements": "Si Si O O Si O O Si O Si Si Si O O O O Si Si O O O O Si O O O O O Si O Si O O O O O Si O Si O Si O O O O O O O O O Si O Si Si Si Si O Si O O O O O Si Si O O O O O O Si O O O O O O Hf O O O O O Hf O O Hf O Hf O O Hf O O O Hf Hf O Hf Hf O O Hf O O O O Hf Hf O Hf Hf Hf O O O O Hf O O O O O O O Hf O Hf Hf O O Hf O O O O Hf Hf Hf O Hf O O O O C O O C Ca Ca O O O C Ca Ca O O O O O C", "tags": "10011110111001011101001010100101101010011100011111101000111000010011101011221221211222222111112112122221121222212121111222111111212221212121112211111111111111111111", "positions_angstrom": [[0.512, 2.008, 18.416], [10.06, 7.42, 6.536], [2.42, 7.739, 7.674], [3.483, 7.994, 9.997], [8.564, 1.911, 11.627], [0.754, 3.623, 9.606], [9.224, 5.253, 9.942], [6.4, 3.985, 7.082], [5.328, 10.152, 10.713], [0.561, 10.434, 11.516], [4.944, 0.764, 14.315], [7.18, 6.887, 6.23], [9.618, 8.591, 7.588], [3.991, 0.861, 12.925], [2.889, 2.609, 8.598], [1.048, 7.105, 13.733], [0.066, 4.654, 10.61], [7.993, 4.214, 9.778], [6.654, 5.325, 6.14], [0.858, 5.91, 11.26], [2.307, 5.9, 5.879], [6.117, 7.909, 5.499], [5.333, 4.88, 11.266], [0.992, 3.598, 7.073], [4.255, 4.303, 10.192], [8.722, 7.001, 5.67], [0.631, 5.395, 16.724], [6.251, 1.048, 8.646], [8.091, 9.01, 7.953], [8.309, 6.359, 13.904], [3.432, 8.661, 8.525], [0.429, 9.564, 10.108], [9.87, 0.963, 11.802], [0.709, 1.144, 8.52], [5.147, 4.188, 12.679], [4.889, 4.062, 7.652], [1.609, 5.987, 12.697], [2.571, 5.163, 8.353], [4.986, 8.916, 6.124], [3.092, 6.402, 12.282], [1.531, 0.094, 9.419], [0.769, 9.53, 12.813], [0.806, 8.001, 5.632], [0.138, 6.085, 7.297], [6.625, 2.439, 6.501], [1.163, 9.283, 15.403], [7.314, 0.951, 11.259], [1.577, 4.604, 13.575], [6.852, 4.555, 10.831], [8.587, 2.769, 10.232], [4.006, 7.426, 11.42], [2.778, 10.134, 8.517], [0.562, 8.598, 14.094], [1.266, 2.675, 8.407], [3.678, 4.028, 8.719], [6.469, 0.862, 7.021], [5.32, 6.525, 11.2], [4.879, 10.112, 12.272], [5.96, 10.219, 13.54], [7.447, 4.266, 8.282], [7.717, 10.283, 6.965], [4.834, 8.659, 7.73], [3.55, 8.438, 5.438], [6.682, 0.189, 9.975], [1.484, 5.181, 7.127], [7.299, 7.582, 7.715], [10.312, 3.728, 11.891], [7.703, 9.525, 9.454], [8.461, 2.621, 13.122], [5.354, 0.035, 6.097], [4.131, 8.694, 12.411], [2.321, 7.546, 6.06], [5.196, 6.867, 19.188], [9.646, 6.684, 15.757], [3.65, 4.323, 24.511], [6.096, 7.817, 24.559], [10.487, 9.028, 20.174], [6.416, 6.066, 22.747], [7.532, 0.818, 23.027], [7.658, 5.825, 18.776], [3.695, 6.062, 22.551], [3.033, 2.449, 16.187], [2.04, 9.304, 18.389], [8.949, 9.565, 22.55], [7.533, 4.317, 23.033], [8.903, 7.818, 24.508], [3.649, 0.818, 24.502], [2.284, 7.815, 23.029], [6.091, 0.813, 24.552], [10.466, 3.232, 13.715], [1.906, 2.741, 18.931], [1.111, 1.751, 14.208], [1.866, 9.517, 20.286], [6.973, 8.977, 16.342], [8.897, 0.82, 24.503], [4.489, 1.774, 18.932], [0.978, 4.765, 19.128], [10.197, 6.065, 24.136], [10.352, 6.439, 19.159], [2.284, 4.317, 23.033], [4.949, 9.563, 24.131], [6.414, 2.568, 22.745], [1.169, 9.566, 22.749], [6.432, 4.203, 19.025], [2.458, 0.849, 20.91], [6.095, 4.312, 24.562], [2.623, 5.947, 18.735], [8.943, 2.571, 22.551], [4.946, 6.064, 24.139], [2.281, 0.817, 23.031], [3.694, 2.573, 22.552], [8.878, 5.976, 20.431], [7.536, 7.815, 23.032], [3.403, 2.587, 20.333], [1.165, 6.065, 22.742], [10.269, 1.21, 19.629], [6.888, 6.07, 16.25], [10.149, 4.318, 20.619], [8.9, 2.596, 20.349], [8.901, 4.323, 24.509], [3.697, 9.563, 22.546], [1.164, 2.566, 22.741], [7.89, 0.811, 20.918], [7.627, 4.344, 20.907], [2.359, 4.422, 20.841], [7.544, 2.641, 18.952], [1.982, 0.785, 15.679], [2.635, 7.768, 20.876], [10.196, 9.565, 24.138], [3.765, 6.02, 20.365], [0.846, 7.813, 24.559], [0.84, 0.817, 24.56], [4.946, 2.566, 24.138], [4.821, 4.206, 20.243], [0.844, 4.313, 24.559], [4.981, 7.087, 16.391], [3.653, 7.816, 24.501], [6.732, 7.477, 17.92], [10.195, 2.566, 24.136], [8.624, 9.516, 20.367], [1.89, 0.72, 10.919], [4.838, 2.02, 17.011], [6.42, 9.564, 22.739], [8.943, 6.068, 22.55], [7.846, 7.757, 20.954], [5.535, 9.311, 17.966], [10.214, 5.42, 15.926], [0.699, 1.047, 17.146], [6.336, 0.564, 16.799], [9.019, 7.076, 14.542], [10.476, 8.339, 17.836], [3.636, 3.767, 14.265], [5.17, 5.36, 15.003], [5.604, 3.776, 17.27], [8.291, 8.671, 18.55], [5.657, 6.147, 15.848], [3.539, 7.866, 17.767], [6.876, 4.036, 14.151], [9.384, 8.303, 14.281], [10.148, 3.365, 18.229], [5.449, 2.217, 14.812], [9.724, 4.472, 15.221], [3.983, 0.161, 15.507], [6.282, 9.812, 17.003]]}, "structure_after_r2SCAN": {"cell_angstrom": [10.5, 10.5, 30.0], "elements": "Si Si O O Si O O Si O Si Si Si O O O O Si Si O O O O Si O O O O O Si O Si O O O O O Si O Si O Si O O O O O O O O O Si O Si Si Si Si O Si O O O O O Si Si O O O O O O Si O O O O O O Hf O O O O O Hf O O Hf O Hf O O Hf O O O Hf Hf O Hf Hf O O Hf O O O O Hf Hf O Hf Hf Hf O O O O Hf O O O O O O O Hf O Hf Hf O O Hf O O O O Hf Hf Hf O Hf O O O O C O O C Ca Ca O O O C Ca Ca O O O O O C", "tags": "10011110111001011101001010100101101010011100011111101000111000010011101011221221211222222111112112122221121222212121111222111111212221212121112211111111111111111111", "positions_angstrom": [[0.165, 1.905, 18.302], [10.06, 7.42, 6.536], [2.42, 7.739, 7.674], [3.507, 7.952, 9.98], [8.547, 1.86, 11.604], [0.727, 3.653, 9.562], [9.144, 5.185, 10.063], [6.4, 3.985, 7.082], [5.326, 10.079, 10.704], [0.525, 10.375, 11.474], [4.767, 0.667, 14.317], [7.18, 6.887, 6.23], [9.618, 8.591, 7.588], [3.921, 0.774, 12.86], [2.889, 2.609, 8.598], [0.964, 7.054, 13.737], [0.016, 4.568, 10.652], [7.947, 4.134, 9.796], [6.654, 5.325, 6.14], [0.764, 5.835, 11.314], [2.307, 5.9, 5.879], [6.117, 7.909, 5.499], [5.276, 4.776, 11.291], [0.992, 3.598, 7.073], [4.2, 4.257, 10.202], [8.722, 7.001, 5.67], [0.202, 5.802, 16.727], [6.251, 1.048, 8.646], [8.091, 9.01, 7.953], [7.977, 6.375, 13.68], [3.432, 8.661, 8.525], [0.465, 9.507, 10.057], [9.749, 0.79, 11.741], [0.709, 1.144, 8.52], [5.02, 4.069, 12.683], [4.889, 4.062, 7.652], [1.562, 5.95, 12.714], [2.571, 5.163, 8.353], [4.986, 8.916, 6.124], [3.026, 6.366, 12.247], [1.528, 0.093, 9.413], [0.812, 9.467, 12.747], [0.806, 8.001, 5.632], [0.138, 6.085, 7.297], [6.625, 2.439, 6.501], [0.848, 9.212, 15.348], [7.221, 0.989, 11.26], [1.527, 4.579, 13.606], [6.776, 4.361, 10.853], [8.601, 2.694, 10.187], [4.0, 7.354, 11.406], [2.778, 10.134, 8.517], [0.395, 8.54, 13.984], [1.266, 2.675, 8.407], [3.678, 4.028, 8.719], [6.469, 0.862, 7.021], [5.298, 6.418, 11.221], [4.859, 10.043, 12.265], [5.871, 10.173, 13.583], [7.447, 4.266, 8.282], [7.717, 10.283, 6.965], [4.834, 8.659, 7.73], [3.55, 8.438, 5.438], [6.658, 0.176, 9.979], [1.484, 5.181, 7.127], [7.299, 7.582, 7.715], [10.387, 3.52, 11.865], [7.708, 9.536, 9.453], [8.434, 2.605, 13.077], [5.354, 0.035, 6.097], [4.154, 8.605, 12.401], [2.321, 7.546, 6.06], [4.851, 6.54, 19.269], [9.251, 6.872, 15.522], [3.261, 4.041, 24.613], [5.706, 7.535, 24.661], [10.148, 9.018, 20.203], [6.026, 5.783, 22.849], [7.143, 0.535, 23.129], [7.326, 5.617, 18.874], [3.305, 5.78, 22.652], [2.78, 2.317, 16.202], [1.75, 8.954, 18.494], [8.56, 9.283, 22.652], [7.144, 4.034, 23.135], [8.514, 7.535, 24.61], [3.26, 0.536, 24.604], [1.894, 7.532, 23.13], [5.701, 0.531, 24.654], [10.374, 3.284, 13.759], [1.489, 2.507, 19.082], [0.842, 1.7, 14.244], [1.573, 9.236, 20.374], [6.624, 8.785, 16.442], [8.508, 0.537, 24.605], [4.057, 1.579, 18.968], [0.615, 4.557, 19.122], [9.808, 5.783, 24.238], [10.042, 6.268, 19.375], [1.895, 4.034, 23.135], [4.559, 9.281, 24.232], [6.025, 2.285, 22.846], [0.78, 9.284, 22.851], [5.999, 4.078, 19.142], [2.084, 0.58, 20.999], [5.705, 4.03, 24.664], [2.292, 5.665, 18.785], [8.553, 2.288, 22.652], [4.557, 5.782, 24.24], [1.891, 0.535, 23.133], [3.304, 2.291, 22.654], [8.522, 5.695, 20.527], [7.146, 7.533, 23.134], [2.988, 2.338, 20.426], [0.776, 5.782, 22.843], [9.685, 1.228, 19.404], [6.742, 5.947, 16.316], [9.686, 3.957, 20.469], [8.362, 2.309, 20.449], [8.512, 4.041, 24.61], [3.308, 9.281, 22.648], [0.774, 2.284, 22.843], [7.46, 0.513, 20.998], [7.205, 4.098, 21.015], [1.955, 4.184, 20.936], [7.09, 2.495, 18.982], [1.73, 0.659, 15.651], [2.231, 7.459, 20.989], [9.807, 9.282, 24.24], [3.368, 5.747, 20.472], [0.456, 7.531, 24.66], [0.45, 0.535, 24.662], [4.556, 2.284, 24.239], [4.416, 3.948, 20.372], [0.455, 4.031, 24.66], [4.752, 6.811, 16.458], [3.264, 7.534, 24.603], [6.399, 7.26, 18.019], [9.806, 2.284, 24.237], [8.25, 9.244, 20.475], [1.819, 0.74, 10.911], [4.536, 1.892, 17.1], [6.03, 9.282, 22.841], [8.554, 5.785, 22.652], [7.5, 7.479, 21.049], [5.139, 9.056, 18.039], [9.894, 5.678, 15.82], [0.519, 0.814, 17.176], [5.945, 0.348, 16.928], [8.729, 7.12, 14.237], [10.147, 8.141, 17.945], [3.534, 3.697, 14.353], [5.129, 5.232, 14.953], [5.172, 3.698, 17.371], [7.936, 8.44, 18.646], [5.529, 5.978, 15.88], [3.191, 7.505, 17.777], [6.745, 3.851, 14.093], [9.219, 8.257, 13.81], [10.144, 3.344, 17.776], [5.259, 2.108, 14.87], [9.583, 4.658, 15.123], [3.722, 0.04, 15.415], [5.901, 9.59, 17.1]]}, "run_times": ["melt and quench of 2 cells with the learned potential PET-MAD, 64 runs (164 atoms): 2,156 to 4,932 s each on 4 vCPUs (AMD EPYC, Intel Xeon).", "r²SCAN relaxation, 125 runs (164 atoms): 141 to 1,114 s each on 16 vCPUs (AMD EPYC, Intel Xeon).", "HSE06 single point, 4 runs (164 atoms): 451 to 696 s each on 16 vCPUs (AMD EPYC)."]}